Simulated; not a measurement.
{"formula": "Sc3MgO", "space_group": "Cm", "property": "orbital make-up of the electronic states", "method": {"name": "r²SCAN, with Löwdin's projections of the states", "program": "our DFT code", "known_error": "In our tests on 61 crystals, our DFT code and VASP agreed within 0.05 eV on a centre and 1 point on a share nine times in ten, but another choice of orbitals often changes a share by 10 to 60% of itself, and typically moves a centre by 0.1 eV, or by 0.3 for an early metal's d and 0.7 for a metal's p."}, "notes": ["Our DFT code projects the states on free atoms' orbitals, made orthogonal by Löwdin's method, and our own script averages over energy, so counts and shares are approximate.", "A shell's centre is the mean energy of the middle 80% of its filled states, over all its element's atoms, and its marks are the means around their 10% and 90% points. Its count includes its share of the bonds, so a formally empty shell has one too.", "What a shell has below the lowest energy that is counted, as in the 2s bands of N, O and F, is left out, so its count can be short.", "Energies are from the Fermi level, and states are counted down to −12 eV. A shell may have gaps between its marks, so its centre is a mean and needn't be a level. Weight in a distant band can pull a mark far out, and the centre too.", "Densities of states are of both spins, and are converged to about 5%, except beside narrow peaks and in dips. Those at the Fermi level are averaged over about 0.1 eV, so beside a steep edge they take in its tail.", "The rest of the states lies in shells that aren't named, such as most elements' outer s, or in no orbital, as between the atoms. Most metals' empty p shells aren't projected on, so their neighbours' counts and shares take in part of that weight.", "The d shell of Sc is wide enough to take in part of the neighbours' states, so its weight in the filled states and at the Fermi level can be too high."], "caution": "The crystal's structure or ground state is in some doubt; see the notes after the results.", "structure": {"cell": {"a": 10.618, "b": 6.496, "c": 5.799, "beta": 90.6}, "sites": [["Sc", "2a", 0, 0, 0], ["Sc", "2a", 0.243, 0, 0.6501], ["Sc", "4b", 0.2494, 0.2525, 0.1644], ["Sc", "4b", 0.4866, 0.2559, 0.4751], ["Mg", "2a", 0.5028, 0, 0.9869], ["Mg", "2a", 0.7404, 0, 0.6483], ["O", "2a", 0.1937, 0, 0.9802], ["O", "2a", 0.8749, 0, 0.2927]], "relaxed_in": "r²SCAN", "starting_structure": "a calculated one from the Alexandria database"}, "values": {"filled_shells": {"Sc 3d": {"electrons_per_atom": 1.8, "centre_eV": -1.35, "lower_mark_eV": -5.7, "upper_mark_eV": -0.2}, "O 2p": {"electrons_per_atom": 5.0, "centre_eV": -6.24, "lower_mark_eV": -6.7, "upper_mark_eV": -5.3}}, "states_at_the_fermi_level_per_eV_per_atom": 0.63, "mean_states_per_eV_per_atom_in_ranges_from_the_fermi_level": {"−1.5 to 0 eV": 0.72, "−0.3 to 0 eV": 0.85, "0 to 0.3 eV": 0.84, "0 to 1.5 eV": 0.84}, "shares_at_the_fermi_level_percent": {"Sc 3d": 80, "O 2p": 1, "the rest": 19}, "states_at_the_fermi_level_per_eV_per_atom_of_its_element": {"Sc 3d": 0.83, "O 2p": 0.041}}, "ground_state": {"method": "r²SCAN", "program": "our DFT code", "energy_above_hull_meV_per_atom": 98, "magnetic_order": "ferromagnetic", "kind_of_order_is_decided_in_this_method": false}, "notes_on_the_results": {"notes": ["Within 1.5 eV of the Fermi level the density of states, per eV and atom and averaged over about 0.1 eV, is highest (1.11) at +1.45 eV. Within 1.5 eV of the Fermi level it is lowest (0.43) at the lower end of that range.", "The remaining notes are on the crystal's structure and ground state.", "The crystal lies 98 meV per atom above another structure of this formula, one from OQMD in space group Pm-3m.", "The magnetic order is undecided, since the lowest states are too close to rank with confidence. DFT often gives a metal weak moments that the real one lacks, so this one's may not be real."]}, "run_times": {"this_property": ["Our DFT code, r²SCAN single point with density of states (10 atoms, 294 k-points, 12×12×12 k-mesh for the density of states, spin-polarised): 96 s on 16 vCPUs (AMD EPYC)."]}}